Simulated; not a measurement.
{"formula": "Y4In2O", "space_group": "P2_1/m", "property": "pair of antisites", "of": {"defect": "In and Y on each other's sites", "ends_as": "another defect, in which an exchanged atom lies far from the site that it was given", "charge": 0}, "method": {"name": "r²SCAN supercell, relaxed in a fixed cell", "program": "dft", "known_error": "It wasn't checked against measurement; in our tests larger cells changed it by up to 0.52 eV, and may change it by more where the two atoms aren't neighbours or leave their sites."}, "notes": ["Two nearby atoms of unlike elements, from among In and Y, were exchanged in a ferromagnetic supercell of 56 atoms that repeats every 11.4 Å, and all atoms were relaxed in the fixed cell.", "An element's sites are numbered in the order in which the structure lists them."], "caution": "The crystal's structure or ground state is in some doubt; see the notes after the results.", "values": {"energy_to_exchange_two_nearby_atoms_eV": 2.88}, "structure": {"cell": {"a": 6.37, "b": 6.851, "c": 9.068, "beta": 110.67}, "sites": [["Y", "2e", 0.0807, 0.25, 0.3513], ["Y", "2e", 0.1311, 0.25, 0.9497], ["Y", "4f", 0.464, 0.5024, 0.7236], ["In", "2e", 0.6926, 0.25, 0.0268], ["In", "2e", 0.8115, 0.25, 0.5873], ["O", "2e", 0.2984, 0.25, 0.208]], "relaxed_in": "r²SCAN", "starting_structure": "a calculated one from the Alexandria database"}, "ground_state": {"method": "r²SCAN", "program": "dft", "energy_above_hull_meV_per_atom": 40, "magnetic_order": "ferromagnetic", "kind_of_order_is_decided_in_this_method": false}, "notes_on_the_results": {"notes": ["The cheapest pair that stays exchanged is In2–Y3 (3.37 Å), whose exchange takes 2.88 eV.", "The exchanged Y ends 1.7 Å and the exchanged In ends 1.3 Å from the site that it was given, so the energy is that of what the swap turns into, and not of a plain pair of antisites. The distances that shorten by 0.4 Å or more, to under 3.6 Å, are 1 O–Y from 4.07 to 2.26 Å, 1 In–Y from 3.70 to 3.04 Å, 1 In–Y from 3.50 to 3.08 Å, 2 In–Y from 3.83 to 3.22 Å, 1 In–Y from 4.31 to 3.41 Å and 1 In–In from 4.26 to 3.03 Å. In all, 2 Y and 1 In move by 0.8 to 1.7 Å.", "It changes the crystal's net moment by +1.79 μB.", "One In lies 6.4 Å away, about as far as the supercell reaches, yet its bond to one Y, which is 6.4 Å from the defect, goes from 3.37 to 3.23 Å. So the distortion may be that of the defect and its copies together, and a lone one's may differ. A learned potential (PET-OMat) gave DFT its first guesses, and found no other low minimum by pushing the atoms around this pair, leaving aside any in which it goes back. Also relaxed: In1–Y2 (3.11 Å), 0.07 eV higher; In1–Y3 (3.25 Å), 0.09 eV higher; In1–Y1 (5.65 Å) from a pushed guess, 0.14 eV higher; In1–Y1 (5.65 Å) from its first guess, 0.16 eV higher; In2–Y3 (3.23 Å), 0.44 eV higher; In2–Y1 (3.18 Å), 0.82 eV higher; In2–Y2 (3.20 Å), 0.92 eV higher. Part of that comparison is only on the relaxation's coarser k-points. In1–Y3 (3.14 Å), In2–Y1 (3.50 Å) and In1–Y1 (3.10 Å) don't count, since on relaxing one of the two atoms goes back to its own site. But the exchange of In1–Y3 (3.14 Å) then leaves another defect, with an atom of In 2.6 Å from the nearest In site. That takes only about 2.5 eV, on the relaxation's k-points and with no further check, so the crystal may disorder more easily than its swap suggests. Further pairs were relaxed only with that potential, which puts In1–Y2 (3.39 Å), In1–Y1 (5.39 Å) and In1–Y1 (5.99 Å) higher, though it can misrank them.", "The remaining notes are on the crystal's structure and ground state.", "The magnetic order is undecided, since a rougher run with opposed spins, which are slight within the atomic spheres, ended near or below parallel spins and wasn't followed up. DFT often gives a metal weak moments that the real one lacks, so this one's may not be real."]}, "run_times": {"this_property": ["The learned potential PET-OMat, relaxations of a supercell with an antisite pair, 2 runs (56 atoms): 44 s (10 defect positions) and 48 s (3 defect positions) on 16 vCPUs.", "r²SCAN relaxation in a fixed cell, 14 runs (56 atoms, 12 k-points, spin-polarised): from 1.7 min (7 steps) to 20 min (9 steps) on 16 vCPUs, summing to 1.8 h.", "r²SCAN single point, 6 runs (spin-polarised): from 2.0 min (14 atoms, 400 k-points) to 51 min (56 atoms, 100 k-points) on 16 vCPUs, summing to 2.3 h.", "r²SCAN single point (14 atoms, 48 k-points, spin-polarised): 98 s on 4 vCPUs (Intel Xeon).", "Together these used 66 vCPU-hours.", "Its runs, timed or not, include those on the perfect crystal."]}}